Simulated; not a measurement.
{"formula": "Y6Zn23", "space_group": "Fm-3m", "property": "surface energy and work function", "of": {"face": "(1 1 1)", "terminations": ["Zn, with 3 Zn at 0.93 Å beneath it as cut", "3 Zn, with 3 Y at 0.26 Å beneath it as cut"]}, "method": {"name": "r²SCAN on a slab", "program": "dft", "known_error": "In our r²SCAN tests, work functions were 0.2 eV too low on average and up to 0.7 (37 faces of 16 crystals), and five elements' mean surface energies within 21% of measurement; compounds' are untested."}, "notes": ["The surface stress is rough: in our test on one face of a metal, it went from 0.8 to 1.9 N/m with the mesh and the thickness.", "The cut breaks 23.4 Zn–Zn (2.57 to 3.11 Å), 21.9 Y–Zn (3.05 to 3.18 Å) and 8.8 Y–Y (3.70 Å) bonds per nm², for the two new faces together.", "The slab's two sides differ, so its energy and stress are their means, and any pair of numbers is in the order of the terminations.", "The slab is bare and stoichiometric. A learned potential (PET-OMat) chose its cut and starting positions, from which r²SCAN relaxed it, with its middle held. A reconstruction may have been missed, and no other thickness was tried."], "structure": {"cell": {"a": 12.565}, "sites": [["Y", "24e", 0.2915, 0, 0], ["Zn", "4a", 0, 0, 0], ["Zn", "24d", 0, 0.25, 0.25], ["Zn", "32f", 0.1239, 0.1239, 0.1239], ["Zn", "32f", 0.3277, 0.3277, 0.3277]], "relaxed_in": "r²SCAN", "starting_structure": "a calculated one from the Materials Project", "slab": {"atoms": 58, "thickness_A": 14.5, "surface_cell": {"a": 8.88, "b": 8.88, "gamma": 120.0}}}, "values": {"mean_surface_energy_J_per_m2": 1.36, "work_function_eV": [4.18, 3.56], "mean_tensile_surface_stress_averaged_over_directions_N_per_m": 1.1, "outer_atoms_move_out_from_slab_middle_A": [{"Zn": -0.32}, {"Zn": 0.02}]}, "ground_state": {"method": "r²SCAN", "program": "dft", "energy_above_hull_meV_per_atom": 19, "magnetic_order": "none"}, "notes_on_the_results": {"notes": ["Another cut of this face gives 1.32 J/m², as the mean of its two sides."]}, "run_times": {"this_property": ["The learned potential PET-OMat, first guess at the structure, which DFT may not use (29 atoms): 7 s on 4 vCPUs (AMD EPYC).", "The learned potential PET-OMat, screening and relaxations of candidate slabs, 4 runs: from 46 s (at most 112 atoms, 1 face) to 1.7 min (at most 169 atoms, 3 faces) on 16 vCPUs, summing to 4.9 min.", "r²SCAN relaxation in a fixed cell, 6 runs (cell with vacuum): from 28 s (58 atoms, 25 k-points, 5 steps) to 6.5 min (87 atoms, 15 k-points, 6 steps) on 16 vCPUs, summing to 15 min.", "r²SCAN single point, 9 runs: from 30 s (58 atoms, 49 k-points, cell with vacuum) to 6.1 min (87 atoms, 35 k-points, cell with vacuum) on 16 vCPUs, summing to 20 min.", "Together these used 11 vCPU-hours.", "These runs were for 6 cuts of its faces together."]}}